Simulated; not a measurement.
{"fragment": "Ni(CH2CHCH2)", "formula": "NiC3H5", "face": "Ni₂Al₃(10-11)", "about": "Part of a network of reactions for the thermal atomic layer deposition of Ni2Al3 on itself. The slab was cut from the crystal at rev-vdW-DF2's lattice (a = 4.023, c = 4.895 Å), and is 8.5 Å thick, with its lowest 56% of atoms held and Al outermost. In rev-vdW-DF2 it had the lowest surface energy of 27 endings of 9 low-index faces that aren't polar, each in its smallest cell, at chemical potentials midway between those of the film's equilibria with its two neighbouring solids. In rev-vdW-DF2's tests of this slab with Cl, CO and an adatom, a finer k-mesh than the energies' moved an energy of adsorption by up to 0.01 eV (0.9%), a wider cell (where the site was the same) by 0.01 eV (0.9%), and more held layers by 0.04 eV (2.9%), where the percentages are of those energies' mean size.", "method": "Plane-wave PAW DFT. rev-vdW-DF2 made the structures and vibrations, from starts that learned potentials proposed, and r²SCAN+rVV10, optB88-vdW and RPBE are single points on those structures. optB88-vdW is close kin to rev-vdW-DF2, so their agreement shows little, and RPBE has no dispersion, so it binds large fragments too weakly. A star marks what is adsorbed. Each fragment is alone in its cell on a clean face, where a film that grows is crowded and rough. Energies are electronic, with no zero-point energy unless they say so. The slab is Al60Ni30, with its lowest 50 atoms held, in a cell of 1.21 nm² by 25 Å, with a dipole correction. Its k-mesh is 2×2 shifted for structures and 3×3 for energies, which are extrapolated from a Gaussian smearing of 0.2 eV. Each energy had a search for lower electronic states. rev-vdW-DF2's also tested for a magnet, and the other methods have spin only where it found one. Free molecules and solids were relaxed in rev-vdW-DF2 too, in cells and meshes of their own, and each method has one cutoff for them and the slab. Atoms count as bonded within 1.22 times the sum of their covalent radii plus 0.1 Å, and hollows of different stacking aren't told apart. Wavenumbers are with the slab held still, so by the reduced mass the stretch of a bond to one of its atoms is too low, by up to about half where that atom is much the lighter.", "search": "The learned potential PET-MAD relaxed 112 starts, which were made by docking it at random sites. It then tried 64 changes to the lowest. Another learned potential relaxed 144 more starts. DFT relaxed 5 of the proposed structures.", "known_errors": ["Against 9 binding energies of H, O and small molecules on Ru, Rh and Ir, derived from measurements, the mean absolute error was 0.33 eV (29% of the mean size) in rev-vdW-DF2, 0.49 (43%) in r²SCAN+rVV10, 0.33 (29%) in optB88-vdW and 0.29 (25%) in RPBE. In rev-vdW-DF2, all of them were too strong. RPBE's error is mostly that of NH₃ and two alkanes, which it binds too weakly or not at all. In rev-vdW-DF2, 7 differences between them of over 0.2 eV (0.61 on average) were 25% off, and 100% had the right sign. So rev-vdW-DF2 missed our pass mark (0.2 eV and 25%, with differences under 50% off and 85% right in sign). Trends between faces are barely tested. No measured case had a halogen, a precursor or a large ligand, or was on Mo or a compound.", "In all 26 whole reactions that were checked against tabulated enthalpies (of metal halides, carbonyls and RuO₄), all four methods put the way from the gaseous precursor to the film too far uphill, by a mean 1.6 to 1.9 eV a molecule (47% to 57% of the mean size). Their spread doesn't show this error, and how it's shared among the steps is unknown.", "A random 75 early fragments were searched again, about three times as hard and from another seed. In rev-vdW-DF2 that found a state over 0.1 eV lower (3% of a mean formation energy) in 6 of them, by at most 0.8 eV. The larger ones among them had had about 50 to 65 starts on PET-MAD, where later ones have 112."], "formation_energy_eV": {"reaction": "Ni(solid) + 3 CH4(g) → Ni(CH2CHCH2)* + 3.5 H2(g)", "rev-vdW-DF2": 1.48, "r²SCAN+rVV10": 1.76, "optB88-vdW": 1.41, "RPBE": 2.15, "range": "0.74 eV, 44% of their mean size (0.35 eV without RPBE)", "signs": "agree"}, "in_rev-vdW-DF2": {"bonded": "Ni to 4 Al; C to 1 Al", "bonds_to_the_slab_Å": {"Ni1–Al(s)": [2.32, 2.33, 2.4, 2.42], "C7–Al(s)": [2.43]}, "own_bonds_Å": {"Ni1–C2": 2.11, "C2–H3": 1.09, "C2–H4": 1.09, "Ni1–C5": 1.99, "C2–C5": 1.4, "C5–H6": 1.09, "Ni1–C7": 2.13, "C5–C7": 1.45, "C7–H8": 1.1, "C7–H9": 1.1}, "bader_charge_e": -2.06, "bader_charges_e": {"Ni1": -1.58, "C2": -0.14, "H3": 0.03, "H4": 0.03, "C5": -0.09, "H6": 0.03, "C7": -0.36, "H8": 0.01, "H9": 0.02}, "work_function_eV": {"clean": 3.87, "with_it": 3.8}, "largest_move_of_a_slab_atom_Å": 0.27, "wavenumbers_cm-1": "40 71 98 157 167 187 308 354 399 473 680 725 821 896 919 929 980 1171 1223 1370 1421 1480 2963 3030 3035 3045 3128", "poses_and_their_eV_above_it_on_the_structures_mesh": [["Ni to 4 Al; C to 1 Al", 0.0], ["Ni to 4 Al; C to 1 Al", 0.03], ["Ni to 4 Al and 1 Ni; C to 1 Al", 0.08]], "structure_Å": "Ni1 0.00 0.00 1.46; C2 -0.04 -0.56 3.50; H3 -0.90 -1.05 3.96; H4 0.90 -1.10 3.55; C5 -0.07 0.82 3.27; H6 -1.00 1.37 3.47; C7 0.99 1.52 2.57; H8 0.89 2.62 2.56; H9 2.02 1.19 2.76; Al(s) 1.64 -1.02 -0.01; Al(s) -1.65 0.95 -0.01; Al(s) 1.00 1.63 0.14; Al(s) -0.96 -1.65 0.12"}, "run_times": ["a search for a fragment's poses with the learned potential PET-MAD (99 atoms): 758 s on 16 vCPUs (AMD EPYC).", "relaxations with a learned potential, and not DFT (99 atoms): 19 s on one shared H100.", "rev-vdW-DF2 relaxation of a slab, 6 runs (90 to 99 atoms): 31 to 408 s each on 16 vCPUs (AMD EPYC, Intel Xeon).", "rev-vdW-DF2 single point on a slab, with a search for lower electronic states, 4 runs (90 to 99 atoms): 43 to 650 s each on 16 vCPUs (Intel Xeon).", "r²SCAN+rVV10 single point on a slab, with a search for lower electronic states, 2 runs (90 to 99 atoms): 135 to 662 s each on 16 vCPUs (AMD EPYC, Intel Xeon).", "optB88-vdW single point on a slab, with a search for lower electronic states, 2 runs (90 to 99 atoms): 32 to 65 s each on 16 vCPUs (AMD EPYC).", "RPBE single point on a slab, with a search for lower electronic states, 2 runs (90 to 99 atoms): 35 to 42 s each on 16 vCPUs (AMD EPYC).", "rev-vdW-DF2 force constants of an adsorbate by finite differences in the DFT code, 2 runs (99 atoms): 395 to 829 s each on 16 vCPUs (AMD EPYC, Intel Xeon)."]}